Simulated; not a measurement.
{"material": "Al₀.₃₇₅Ga₀.₆₂₅N/GaN on GaN(10−10)", "family": "junctions of wurtzite nitrides and oxides", "design": {"substrate": "GaN", "face": "10-10", "first": "Al0.375Ga0.625N", "second": "GaN"}, "junction": "Al₀.₃₇₅Ga₀.₆₂₅N/GaN on GaN(10−10)", "substrate": "GaN", "face": "10-10", "method": "VASP. Each layer is strained to the substrate's lattice and relaxed in r²SCAN+rVV10. Its band edges are HSE06's, plus the shift that spin–orbit coupling gives the valence edge in r²SCAN. A superlattice of the two, relaxed in r²SCAN, lines them up. An alloy's conduction edge is the centre of its lowest unfolded valley.", "check_against_measurements": {"summary": "Against ten measured wurtzite junctions, all with GaN or ZnO as one side, changes in the barrier for holes were worse than predicting none. That comes from ScAlN on GaN, which missed a second-hand value (Jin et al., 2020, as quoted by Lonergan et al., 2026) by 0.79 eV. Our DFT code gives the same barrier within 0.01, and the cause is unchecked. Scandium was left out of these rules after that was seen. The other nine missed by 0.07 on average, where their measured barriers average only 0.11 and none is over 0.25, so they miss the bar too. Of four barriers for electrons, two came out at about half the measured value, and one at over twice it. Larger barriers are unchecked, and the gaps weren't scored.", "properties": {"barrier for electrons": {"bar": "missed, with only four measured junctions against the six needed, which were 0.18 eV off on barriers that average 0.33", "least_change_taken_as_resolved": "0.35 eV"}, "barrier for holes": {"bar": "missed, with an error in a change of 0.25 eV, or 0.09 without one junction with scandium, where predicting no change has 0.17 and the bar is half of that", "least_change_taken_as_resolved": "0.35 eV"}}, "failed": {"barrier for holes, counting one junction with scandium, which was then left out of the family": "an error in a change of 0.25 eV, against a bar of 0.09 and 0.17 for predicting no change"}}, "limits": "The atoms are at rest and the interfaces abrupt. Each layer is taken as coherent and uniform, whether or not it could be grown so. This method's gaps are mostly too small, by up to about 0.3 eV in cubic III–V compounds, 0.5 in cubic II–VI ones and 0.9 in ZnO, so it can close a narrow gap that is really open. An alloy's small cell can split its top valence bands without any strain, which lifts its valence edge. The small cell also mixes the valleys, so the conduction edge can lie 0.3 eV above the cell's lowest level, and is then uncertain by about 0.1.", "definition": "A barrier is the step in energy that a carrier meets in passing from the first layer into the second, as the mean of the superlattice's two interfaces. For electrons it is the second layer's conduction edge less the first's, and for holes the first layer's valence edge less the second's.", "barriers_eV": {"HSE06": {"electrons": -0.364, "holes": -0.229}, "HSE06 with spin–orbit coupling": {"electrons": -0.364, "holes": -0.232}}, "alignment_as_calculated": "of type I, with both carriers in the second layer, though its smaller barrier is near enough to zero for the method's error to change the type", "first_layer": {"material": "Al0.375Ga0.625N", "cell": "one special quasirandom structure of 32 atoms", "unstrained_a_by_Vegards_law_A": 3.152, "mean_strain_in_plane_percent": 1.25, "strain_along_growth_axis_percent": -0.76, "mean_tensile_stress_in_plane_GPa": 4.9, "mean_bond_lengths_A": {"Al–N": 1.905, "Ga–N": 1.955}, "band_gap_eV": {"HSE06": 3.818, "HSE06 with spin–orbit coupling": 3.818}, "HSE06_valleys_above_conduction_edge_eV": {"Γ": [0.0], "U": [1.72, 1.66, 1.73], "K": [2.32], "M": [2.78, 2.49, 2.79]}, "r2SCAN_splitting_of_top_two_valence_bands_by_strain_and_the_cells_low_symmetry_eV": 0.109, "structure_before_relaxing": {"cell_A": [[10.362, 0.0, 0.0], [0.0, 6.364, 0.0], [0.0, -3.182, 5.419]], "symbols": ["Al", "N", "Ga", "N", "Ga", "N", "Al", "N", "Ga", "N", "Ga", "N", "Ga", "N", "Ga", "N", "Ga", "N", "Al", "N", "Ga", "N", "Ga", "N", "Ga", "N", "Al", "N", "Al", "N", "Al", "N"], "positions_A": [[1.295, 0.0, 1.806], [3.238, 0.0, 1.806], [3.886, 1.591, 0.903], [0.648, 1.591, 0.903], [1.295, -1.591, 4.516], [3.238, -1.591, 4.516], [3.886, 0.0, 3.613], [0.648, 0.0, 3.613], [1.295, 3.182, 1.806], [3.238, 3.182, 1.806], [3.886, 4.773, 0.903], [0.648, 4.773, 0.903], [1.295, 1.591, 4.516], [3.238, 1.591, 4.516], [3.886, 3.182, 3.613], [0.648, 3.182, 3.613], [6.476, 0.0, 1.806], [8.419, 0.0, 1.806], [9.067, 1.591, 0.903], [5.829, 1.591, 0.903], [6.476, -1.591, 4.516], [8.419, -1.591, 4.516], [9.067, 0.0, 3.613], [5.829, 0.0, 3.613], [6.476, 3.182, 1.806], [8.419, 3.182, 1.806], [9.067, 4.773, 0.903], [5.829, 4.773, 0.903], [6.476, 1.591, 4.516], [8.419, 1.591, 4.516], [9.067, 3.182, 3.613], [5.829, 3.182, 3.613]]}, "structure_after_relaxing": {"cell_A": [[10.362, 0.0, 0.0], [0.0, 6.364, 0.0], [0.0, -3.182, 5.418]], "symbols": ["Al", "N", "Ga", "N", "Ga", "N", "Al", "N", "Ga", "N", "Ga", "N", "Ga", "N", "Ga", "N", "Ga", "N", "Al", "N", "Ga", "N", "Ga", "N", "Ga", "N", "Al", "N", "Al", "N", "Al", "N"], "positions_A": [[1.279, -0.002, 1.802], [3.199, -0.003, 1.836], [3.874, 1.586, 0.909], [0.621, 1.552, 0.93], [1.286, -1.595, 4.513], [3.258, -1.559, 4.484], [3.879, 0.003, 3.607], [0.664, 0.002, 3.584], [1.26, 3.184, 1.804], [3.223, 3.184, 1.799], [3.884, 4.777, 0.907], [0.611, 4.812, 0.928], [1.287, 1.594, 4.516], [3.252, 1.558, 4.487], [3.896, 3.179, 3.614], [0.59, 3.179, 3.627], [6.488, -0.0, 1.807], [8.453, 0.001, 1.759], [9.072, 1.587, 0.905], [5.833, 1.593, 0.915], [6.484, -1.585, 4.51], [8.457, -1.621, 4.527], [9.067, 0.005, 3.616], [5.803, 0.037, 3.638], [6.51, 3.183, 1.802], [8.491, 3.181, 1.794], [9.06, 4.777, 0.899], [5.855, 4.772, 0.876], [6.482, 1.586, 4.512], [8.4, 1.622, 4.528], [9.048, 3.176, 3.618], [5.864, 3.147, 3.637]]}}, "second_layer": {"material": "GaN", "cell": "four atoms", "unstrained_a_by_Vegards_law_A": 3.182, "mean_strain_in_plane_percent": 0.0, "strain_along_growth_axis_percent": -0.0, "mean_tensile_stress_in_plane_GPa": 0.0, "mean_bond_lengths_A": {"Ga–N": 1.947}, "band_gap_eV": {"HSE06": 3.224, "HSE06 with spin–orbit coupling": 3.222}, "HSE06_valleys_above_conduction_edge_eV": {"Γ": [-0.0], "U": [2.18, 2.18, 2.18], "K": [3.11], "M": [3.15, 3.15, 3.15]}, "r2SCAN_splitting_of_top_two_valence_bands_eV": 0.004, "structure_before_relaxing": {"cell_A": [[5.181, 0.0, 0.0], [0.0, 3.182, 0.0], [0.0, -1.591, 2.756]], "symbols": ["Ga", "N", "Ga", "N"], "positions_A": [[1.295, 0.0, 1.837], [3.238, 0.0, 1.837], [3.886, 1.591, 0.919], [0.648, 1.591, 0.919]]}, "structure_after_relaxing": {"cell_A": [[5.181, 0.0, 0.0], [0.0, 3.182, 0.0], [0.0, -1.591, 2.756]], "symbols": ["Ga", "N", "Ga", "N"], "positions_A": [[1.291, 0.0, 1.837], [3.243, 0.0, 1.837], [3.881, 1.591, 0.919], [0.652, 1.591, 0.919]]}}, "superlattice_before_relaxing": {"cell_A": [[10.362, 0.0, 0.0], [0.0, 6.364, 0.0], [0.0, 0.0, 21.859]], "symbols": ["Al", "N", "Ga", "N", "Ga", "N", "Al", "N", "Ga", "N", "Ga", "N", "Ga", "N", "Ga", "N", "Ga", "N", "Al", "N", "Ga", "N", "Ga", "N", "Ga", "N", "Al", "N", "Al", "N", "Al", "N", "Al", "N", "Ga", "N", "Ga", "N", "Al", "N", "Ga", "N", "Ga", "N", "Ga", "N", "Ga", "N", "Ga", "N", "Al", "N", "Ga", "N", "Ga", "N", "Ga", "N", "Al", "N", "Al", "N", "Al", "N", "Ga", "N", "Ga", "N", "Ga", "N", "Ga", "N", "Ga", "N", "Ga", "N", "Ga", "N", "Ga", "N", "Ga", "N", "Ga", "N", "Ga", "N", "Ga", "N", "Ga", "N", "Ga", "N", "Ga", "N", "Ga", "N", "Ga", "N", "Ga", "N", "Ga", "N", "Ga", "N", "Ga", "N", "Ga", "N", "Ga", "N", "Ga", "N", "Ga", "N", "Ga", "N", "Ga", "N", "Ga", "N", "Ga", "N", "Ga", "N", "Ga", "N", "Ga", "N"], "positions_A": [[1.279, 6.362, 1.802], [3.199, 6.361, 1.836], [3.874, 1.586, 0.909], [0.621, 1.552, 0.93], [1.286, 4.769, 4.513], [3.258, 4.805, 4.484], [3.879, 0.003, 3.607], [0.664, 0.002, 3.584], [1.26, 3.184, 1.804], [3.223, 3.184, 1.799], [3.884, 4.777, 0.907], [0.611, 4.812, 0.928], [1.287, 1.594, 4.516], [3.252, 1.558, 4.487], [3.896, 3.179, 3.614], [0.59, 3.179, 3.627], [6.488, 6.364, 1.807], [8.453, 0.001, 1.759], [9.072, 1.587, 0.905], [5.833, 1.593, 0.915], [6.484, 4.779, 4.51], [8.457, 4.743, 4.527], [9.067, 0.005, 3.616], [5.803, 0.037, 3.638], [6.51, 3.183, 1.802], [8.491, 3.181, 1.794], [9.06, 4.777, 0.899], [5.855, 4.772, 0.876], [6.482, 1.586, 4.512], [8.4, 1.622, 4.528], [9.048, 3.176, 3.618], [5.864, 3.147, 3.637], [1.279, 3.18, 7.22], [3.199, 3.179, 7.254], [3.874, 4.768, 6.327], [0.621, 4.734, 6.348], [1.286, 1.587, 9.931], [3.258, 1.623, 9.902], [3.879, 3.185, 9.025], [0.664, 3.184, 9.003], [1.26, 0.002, 7.223], [3.223, 0.002, 7.217], [3.884, 1.595, 6.325], [0.611, 1.63, 6.346], [1.287, 4.776, 9.934], [3.252, 4.74, 9.905], [3.896, 6.361, 9.033], [0.59, 6.361, 9.045], [6.488, 3.182, 7.225], [8.453, 3.183, 7.178], [9.072, 4.769, 6.323], [5.833, 4.775, 6.333], [6.484, 1.597, 9.928], [8.457, 1.561, 9.945], [9.067, 3.187, 9.034], [5.803, 3.219, 9.056], [6.51, 0.001, 7.22], [8.491, 6.363, 7.212], [9.06, 1.595, 6.318], [5.855, 1.59, 6.294], [6.482, 4.768, 9.93], [8.4, 4.804, 9.946], [9.048, 6.358, 9.036], [5.864, 6.329, 9.056], [1.291, 0.0, 12.673], [3.243, -0.0, 12.673], [3.881, 1.591, 11.755], [0.652, 1.591, 11.755], [1.291, 4.773, 15.429], [3.243, 4.773, 15.429], [3.881, 6.364, 14.51], [0.652, 0.0, 14.51], [1.291, 3.182, 18.185], [3.243, 3.182, 18.185], [3.881, 4.773, 17.266], [0.652, 4.773, 17.266], [1.291, 1.591, 20.94], [3.243, 1.591, 20.94], [3.881, 3.182, 20.022], [0.652, 3.182, 20.022], [1.291, 3.182, 12.673], [3.243, 3.182, 12.673], [3.881, 4.773, 11.755], [0.652, 4.773, 11.755], [1.291, 1.591, 15.429], [3.243, 1.591, 15.429], [3.881, 3.182, 14.51], [0.652, 3.182, 14.51], [1.291, 0.0, 18.185], [3.243, -0.0, 18.185], [3.881, 1.591, 17.266], [0.652, 1.591, 17.266], [1.291, 4.773, 20.94], [3.243, 4.773, 20.94], [3.881, 6.364, 20.022], [0.652, -0.0, 20.022], [6.472, 0.0, 12.673], [8.424, -0.0, 12.673], [9.062, 1.591, 11.755], [5.833, 1.591, 11.755], [6.472, 4.773, 15.429], [8.424, 4.773, 15.429], [9.062, 6.364, 14.51], [5.833, 0.0, 14.51], [6.472, 3.182, 18.185], [8.424, 3.182, 18.185], [9.062, 4.773, 17.266], [5.833, 4.773, 17.266], [6.472, 1.591, 20.94], [8.424, 1.591, 20.94], [9.062, 3.182, 20.022], [5.833, 3.182, 20.022], [6.472, 3.182, 12.673], [8.424, 3.182, 12.673], [9.062, 4.773, 11.755], [5.833, 4.773, 11.755], [6.472, 1.591, 15.429], [8.424, 1.591, 15.429], [9.062, 3.182, 14.51], [5.833, 3.182, 14.51], [6.472, 0.0, 18.185], [8.424, -0.0, 18.185], [9.062, 1.591, 17.266], [5.833, 1.591, 17.266], [6.472, 4.773, 20.94], [8.424, 4.773, 20.94], [9.062, 6.364, 20.022], [5.833, -0.0, 20.022]]}, "superlattice_after_relaxing": {"cell_A": [[10.362, 0.0, 0.0], [0.0, 6.364, 0.0], [0.0, 0.0, 21.859]], "symbols": ["Al", "N", "Ga", "N", "Ga", "N", "Al", "N", "Ga", "N", "Ga", "N", "Ga", "N", "Ga", "N", "Ga", "N", "Al", "N", "Ga", "N", "Ga", "N", "Ga", "N", "Al", "N", "Al", "N", "Al", "N", "Al", "N", "Ga", "N", "Ga", "N", "Al", "N", "Ga", "N", "Ga", "N", "Ga", "N", "Ga", "N", "Ga", "N", "Al", "N", "Ga", "N", "Ga", "N", "Ga", "N", "Al", "N", "Al", "N", "Al", "N", "Ga", "N", "Ga", "N", "Ga", "N", "Ga", "N", "Ga", "N", "Ga", "N", "Ga", "N", "Ga", "N", "Ga", "N", "Ga", "N", "Ga", "N", "Ga", "N", "Ga", "N", "Ga", "N", "Ga", "N", "Ga", "N", "Ga", "N", "Ga", "N", "Ga", "N", "Ga", "N", "Ga", "N", "Ga", "N", "Ga", "N", "Ga", "N", "Ga", "N", "Ga", "N", "Ga", "N", "Ga", "N", "Ga", "N", "Ga", "N", "Ga", "N", "Ga", "N"], "positions_A": [[1.278, 6.365, 1.8], [3.194, 6.365, 1.842], [3.872, 1.583, 0.907], [0.615, 1.549, 0.921], [1.283, 4.77, 4.51], [3.256, 4.805, 4.484], [3.876, 0.004, 3.609], [0.659, 0.002, 3.581], [1.256, 3.181, 1.797], [3.218, 3.182, 1.793], [3.872, 4.782, 0.91], [0.616, 4.815, 0.923], [1.284, 1.594, 4.513], [3.248, 1.559, 4.488], [3.891, 3.178, 3.612], [0.587, 3.179, 3.623], [6.484, 6.369, 1.808], [8.45, 0.001, 1.757], [9.07, 1.589, 0.911], [5.831, 1.593, 0.9], [6.479, 4.778, 4.508], [8.452, 4.742, 4.522], [9.063, 0.005, 3.615], [5.8, 0.039, 3.64], [6.508, 3.178, 1.802], [8.489, 3.181, 1.799], [9.07, 4.774, 0.914], [5.833, 4.772, 0.912], [6.478, 1.586, 4.515], [8.396, 1.621, 4.524], [9.044, 3.175, 3.62], [5.86, 3.144, 3.638], [1.274, 3.18, 7.216], [3.194, 3.179, 7.256], [3.87, 4.769, 6.33], [0.617, 4.734, 6.346], [1.292, 1.592, 9.929], [3.261, 1.626, 9.911], [3.876, 3.185, 9.026], [0.659, 3.183, 8.997], [1.254, 0.001, 7.223], [3.218, 0.002, 7.221], [3.88, 1.595, 6.327], [0.607, 1.629, 6.344], [1.293, 4.771, 9.93], [3.254, 4.737, 9.912], [3.891, 6.361, 9.039], [0.587, 6.361, 9.053], [6.484, 3.181, 7.226], [8.449, 3.183, 7.163], [9.068, 4.769, 6.315], [5.829, 4.775, 6.333], [6.471, 1.596, 9.935], [8.435, 1.558, 9.898], [9.063, 3.187, 9.016], [5.795, 3.218, 9.057], [6.505, 0.001, 7.223], [8.488, 6.363, 7.199], [9.056, 1.595, 6.31], [5.851, 1.589, 6.296], [6.468, 4.767, 9.931], [8.379, 4.805, 9.897], [9.046, 6.357, 9.019], [5.855, 6.329, 9.058], [1.293, -0.002, 12.675], [3.249, -0.003, 12.667], [3.883, 1.596, 11.758], [0.658, 1.594, 11.764], [1.293, 4.773, 15.433], [3.245, 4.774, 15.429], [3.884, 6.363, 14.508], [0.657, -0.0, 14.513], [1.294, 3.182, 18.19], [3.247, 3.182, 18.184], [3.885, 4.773, 17.265], [0.656, 4.772, 17.27], [1.285, 1.586, 20.943], [3.24, 1.588, 20.93], [3.885, 3.182, 20.021], [0.656, 3.182, 20.029], [1.293, 3.185, 12.68], [3.248, 3.186, 12.678], [3.895, 4.769, 11.751], [0.648, 4.77, 11.761], [1.293, 1.592, 15.432], [3.246, 1.591, 15.427], [3.886, 3.183, 14.513], [0.655, 3.182, 14.515], [1.294, 0.0, 18.184], [3.247, 0.0, 18.18], [3.885, 1.591, 17.264], [0.656, 1.593, 17.269], [1.286, 4.778, 20.944], [3.241, 4.776, 20.932], [3.886, 6.364, 20.015], [0.653, -0.0, 20.015], [6.475, -0.005, 12.67], [8.428, -0.0, 12.675], [9.065, 1.588, 11.749], [5.836, 1.591, 11.768], [6.477, 4.774, 15.43], [8.429, 4.773, 15.435], [9.066, 6.364, 14.512], [5.837, -0.003, 14.508], [6.476, 3.182, 18.182], [8.428, 3.182, 18.2], [9.066, 4.773, 17.276], [5.837, 4.773, 17.265], [6.486, 1.591, 20.932], [8.444, 1.593, 20.987], [9.064, 3.183, 20.042], [5.841, 3.183, 20.019], [6.475, 3.187, 12.671], [8.428, 3.182, 12.667], [9.055, 4.776, 11.74], [5.857, 4.773, 11.717], [6.476, 1.591, 15.425], [8.428, 1.592, 15.434], [9.065, 3.183, 14.509], [5.838, 3.185, 14.509], [6.476, 0.0, 18.181], [8.427, 0.0, 18.2], [9.065, 1.591, 17.276], [5.838, 1.591, 17.263], [6.485, 4.773, 20.937], [8.444, 4.771, 20.989], [9.063, 6.364, 20.043], [5.842, -0.0, 20.018]]}, "run_times": ["r²SCAN+rVV10 relaxation of a strained layer in VASP, 2 runs (4 to 32 atoms): 87 to 1,406 s each on 16 vCPUs (Intel Xeon).", "r²SCAN and HSE06 levels of a strained layer in VASP, 2 runs (4 to 32 atoms): 257 to 1,798 s each on 16 vCPUs (AMD EPYC, Intel Xeon).", "r²SCAN levels of a strained layer, without and with spin–orbit coupling, in VASP, 2 runs (4 to 32 atoms): 47 to 789 s each on 16 vCPUs (AMD EPYC, Intel Xeon).", "r²SCAN relaxation of the superlattice in VASP (128 atoms): 1,752 s on 60 vCPUs (AMD EPYC)."]}